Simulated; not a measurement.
{"formula": "K6MgH8", "space_group": "Fm-3m", "property": "relaxed structure and formation energy", "method": {"name": "r²SCAN", "program": "dft", "known_error": "On compounds other than oxides and halides in our tests, it missed measured formation enthalpies by 0.06 eV per atom and volumes by 1.6% on average. Its competing phases and elements may have used any of our builds. Put on one zero, their energies agreed within 0.13 meV per atom in nine of ten, but about one magnetic run in fifty ended in another state."}, "notes": ["A learned potential took the relaxation's first steps, and DFT finished it. No distortion of lower symmetry was looked for, except any that an order of spins or orbitals brings, so the crystal may be unstable against one.", "The hull is built from a list of measured and predicted phases of these elements, in the same method. Most of those were relaxed by a learned potential and then loosely by DFT, which in a few left the potential's cell as it was.", "The formation energy leaves out zero-point energy, which matters with so much hydrogen.", "A label such as H1 counts that element's sites, in the structure's order.", "The formation energy is relative to bcc K, hcp Mg and H₂ molecules.", "Our list of phases has no other structure of this formula, so none was compared.", "The gap in r²SCAN is typically 20 to 30% too narrow, by our tests."], "structure": {"cell": {"a": 10.808}, "sites": [["K", "24d", 0, 0.25, 0.25], ["Mg", "4a", 0, 0, 0], ["H", "8c", 0.25, 0.25, 0.25], ["H", "24e", 0.1931, 0, 0]], "relaxed_in": "r²SCAN", "before_relaxation": {"source": "a calculated one, made by putting other elements into a structure from the Materials Project or the Crystallography Open Database and relaxing it with the learned potential PET-OMat", "space_group": "Fm-3m", "cell": {"a": 10.846}, "sites": [["K", "24d", 0, 0.25, 0.25], ["Mg", "4a", 0, 0, 0], ["H", "8c", 0.25, 0.25, 0.25], ["H", "24e", 0.1936, 0, 0]]}}, "values": {"formation_energy_eV_per_atom": -0.277, "energy_above_hull_meV_per_atom": 43, "cohesive_energy_eV_per_atom": 1.98, "band_gap_eV": 2.72, "gap_is_direct": false, "least_direct_gap_eV": 3.0, "density_g_per_cm3": 1.4, "volume_Å3_per_atom": 21.04, "magnetic_order": "none", "dimensions_of_bonding": 3, "is_polar": false, "nearest_neighbours_Å": {"Mg–H": 2.09, "K–H": 2.7}, "neighbours": {"K": "6 H (2 at 2.70 and 4 at 2.77 Å)", "Mg": "6 H at 2.09 Å [MgH₆ octahedron]", "H1": "6 K at 2.70 Å", "H2": "1 Mg at 2.09 Å and 4 K at 2.77 Å"}, "shortest_distances_of_other_pairs_Å": {"K–K": 3.82, "K–Mg": 3.82}, "lowest_mixture_of_other_formulas": [{"formula": "KH", "space_group": "Fm-3m", "share_of_atoms": 0.533, "formation_energy_eV_per_atom": -0.292, "structure_is_from": "the Materials Project"}, {"formula": "K2MgH4", "space_group": "I4/mmm", "share_of_atoms": 0.467, "formation_energy_eV_per_atom": -0.352, "structure_is_from": "the Materials Project"}], "energy_above_that_mixture_meV_per_atom": 43}, "notes_on_the_results": {"notes": ["No moments survive from a start with parallel spins.", "The band gap is indirect, from X to Γ. The least direct gap lies at Γ."]}, "run_times": {"relaxation_and_ground_state": ["The learned potential PET-MAD, first guess at the structure, which DFT may not use (15 atoms): 17 s on 4 vCPUs (AMD EPYC).", "r²SCAN single point, 2 runs (15 atoms): 7 s (3×3×3 k-mesh, spin-polarised) and 10 s (5×5×5 k-mesh) on 4 vCPUs (Intel Xeon 6975P-C).", "r²SCAN relaxation (15 atoms, 3×3×3 k-mesh, 4 steps): 6 s on 4 vCPUs (Intel Xeon 6975P-C).", "r²SCAN single point with band energies, 2 runs (15 atoms, 3×3×3 k-mesh): 8 s (bands at 5 k-points) and 9 s (bands at 21 k-points) on 4 vCPUs (Intel Xeon Platinum 8488C).", "Together these used 3.8 vCPU-minutes."]}}